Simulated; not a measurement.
{"formula": "Rb2OsBr2Cl4", "space_group": "Fmmm", "property": "magnetic ground state among collinear orders", "method": {"name": "r²SCAN+rVV10", "program": "dft", "known_error": "On insulators without a U in our tests, it told rightly whether a magnet has a net moment or is an antiferromagnet in 124 of 135, missed measured ordered moments by 0.4 μB on average, and gave an order to 9 of 22 that really have none. Its competing phases and elements may have used any of our builds. Put on one zero, their energies agreed within 0.13 meV per atom in nine of ten, but about one magnetic run in fifty ended in another state."}, "notes": ["The moments are spins alone, and a site's is that within a sphere whose radius is about 0.4 of its atom's shortest bond. That holds only a third to three quarters of a 4d or 5d ion's spin.", "A label such as Cl1 counts that element's sites, in the structure's order.", "The values with spin–orbit coupling rest on a further run, with no atom moved and the spins started along c. All the others leave it out.", "Without a U, the gap in r²SCAN+rVV10 of a compound with moments on an open d shell can be several times too narrow.", "The magnetic orders were compared without spin–orbit coupling, which is strong on Os, and can change which is lowest."], "caution": "Some of these results are doubtful; see the notes after them.", "values": {"magnetic_order": "antiferromagnetic", "kind_of_order_is_decided_in_this_method": true, "net_moment_μB_per_formula_unit": 0.0, "site_moments_μB": {"Os": [1.18, -1.18], "Cl1": [0.08, -0.08]}, "with_spin_orbit": {"sizes_of_spin_moments_μB": {"Os": 1.08}}, "without_it_on_the_same_k_points": {"sizes_of_spin_moments_μB": {"Os": 1.18}}, "list_of_orders_from_another_structure_or_filling": [{"order": "spins opposed in half of the Os–Os pairs at 7.07 Å", "energy_meV_per_magnetic_atom": -50}, {"order": "the ground state's order (spins opposed in 2/3 of the Os–Os pairs at 7.07 Å)", "energy_meV_per_magnetic_atom": -18.1}, {"order": "parallel spins", "energy_meV_per_magnetic_atom": 0}, {"order": "no moments", "energy_meV_per_magnetic_atom": 511}]}, "structure": {"cell": {"a": 9.634, "b": 10.153, "c": 10.307}, "sites": [["Rb", "8f", 0.25, 0.25, 0.25], ["Os", "4a", 0, 0, 0], ["Br", "8h", 0, 0.2466, 0], ["Cl", "8g", 0.2396, 0, 0], ["Cl", "8i", 0, 0, 0.2293]], "relaxed_in": "r²SCAN+rVV10", "starting_structure": "a calculated one from the Alexandria database"}, "ground_state": {"method": "r²SCAN+rVV10", "program": "dft", "energy_above_hull_meV_per_atom": 3}, "notes_on_the_results": {"notes": ["By their coarse meshes of k-points, the list's energies can be several meV off.", "The crystal's relaxation began in space group I4/mmm with 9 atoms in the primitive cell, and didn't keep that symmetry.", "Spins are opposed in all of the Os–Os pairs at 7.00 Å and in all at 7.05 Å. The spins form alternating (100) layers, 4.8 Å apart. In the usual tetragonal axes of the undistorted crystal, they are (110) layers. With its spins parallel, the net moment is 2.00 μB per formula unit, which counts the spin outside the spheres too.", "This is the lowest state found from seven collinear starts. The list's distances and energies, per Os, are from rougher runs with fewer k-points, on the structure to which parallel spins first relaxed. With the two compared states relaxed and with the full k-points, this state lies 4.6 meV per Os below parallel spins. The order that is lowest in the list ends 2.3 meV per Os above this one. The list leaves out further states, from +85 up. In the list, the states at 0 and +511 are metals.", "The starting structure's symmetry leaves electrons in a partly filled degenerate level, which this order's lower symmetry splits. Parallel spins weren't found with the same distortion, so the small difference between the two may hold more than a coupling of the spins.", "The list is from before parallel spins gained 46 meV per Os, so its differences hold much of that gain, and aren't couplings of the spins.", "By the formula's charges, its Os has four 5d electrons, and in an octahedron spin–orbit coupling usually leaves such an ion with no moment (J = 0). So the real crystal may well have no moments on Os, and no order of them. In our tests K₂OsBr₆ and Ba₂YIrO₆ kept their moments even with the coupling, though both are really non-magnetic (Warzanowski et al., doi:10.1103/PhysRevB.108.125120, 2023; and Hammerath et al., arXiv:1707.06027, 2017)."]}}